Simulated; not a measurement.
{"formula": "Fr3TeF8", "space_group": "I-42m", "property": "refractive index and optical absorption", "method": {"name": "r²SCAN by independent particles, moved to HSE06's gap, without excitons, local fields, phonons or spin–orbit coupling", "program": "dft", "known_error": "We have no test on magnets, and in our tests on 54 other crystals with direct gaps over 1.2 eV, it missed the refractive index measured below the gap by 3% on average."}, "notes": ["Spin–orbit coupling, which is left out, may change the gap and this spectrum.", "The onsets share the error of HSE06's gap. We have no test on such magnets, and in our tests on 44 magnetic insulators of 3d metals HSE06 missed the measured gap by 0.7 eV on average.", "The remaining notes are on the crystal's structure and ground state.", "Nearly all the compounds of Fr from which the hull is built are copies of like elements' compounds, so a missing competing phase is likelier than usual.", "r²SCAN can choose the wrong magnetic order, or give one to a crystal that really has none."], "caution": "Some of these results are doubtful; see the notes after them.", "values": {"refractive_index_at_long_wavelengths": 1.71, "electronic_permittivity": 2.93, "refractive_index_at_589_nm": 1.54, "refractive_index_at_589_nm_by_polarisation": {"across c": 1.55, "along c": 1.51}, "birefringence_at_long_wavelengths": 0.052, "birefringence_at_589_nm": 0.045, "abbe_number": null, "onset_of_direct_absorption_at_1_per_μm_eV": 1.5, "onset_above_band_gap_eV": 0.11, "onset_of_direct_absorption_at_10_per_μm_eV": 1.5, "direct_absorption_at_589_nm_per_μm": 0, "efficiency_of_an_ideal_solar_cell_0.5_μm_thick_by_direct_absorption_percent": 6.2}, "structure": {"cell": {"a": 7.368, "c": 9.295}, "sites": [["Fr", "2a", 0, 0, 0], ["Fr", "4d", 0, 0.5, 0.25], ["Te", "2b", 0, 0, 0.5], ["F", "8i", 0.118, 0.118, 0.3165], ["F", "8i", 0.1903, 0.1903, 0.5643]], "relaxed_in": "r²SCAN", "starting_structure": "a guess, made by putting other elements into another crystal's structure, with its cell estimated from like compounds, by learned potentials and a fit to DFT's volumes"}, "ground_state": {"method": "r²SCAN", "program": "dft", "energy_above_hull_meV_per_atom": 14, "magnetic_order": "antiferromagnetic"}, "notes_on_the_results": {"notes": ["Every transition is moved up by 0.89 eV, which makes the least direct gap 1.50 eV, as in HSE06. The band gap in HSE06 is 1.39 eV, and without phonons nothing is absorbed between the two.", "The transition across r²SCAN's least direct gap is weak: its Kane energy 2|p|²/m is 0.14 eV, as a mean over polarisations (0.00 across c and 0.42 along c). No transition at that point up to 3.0 eV higher has a mean Kane energy of 1 eV. But absorption is strong just above that gap, so the transition across the least direct gap doesn't describe the edge.", "Up to 8 eV, the mean ε₂, smoothed by 0.1 eV, has peaks of 0.66 at 4.2 eV, 0.26 at 5.2 eV, 0.58 at 5.9 eV and 1.1 at 6.6 eV.", "The mean index rises by 0.1542 from 656 to 486 nm, for an Abbe number of 3.5, which doesn't count, since the crystal absorbs at or near those wavelengths.", "Sunlight (AM1.5G) offers 33.4 mA/cm² above the band gap of 1.39 eV, of which a film 500 nm thick on a mirror, with no reflection at its front, absorbs 6.4 by direct transitions. With only the radiative loss of a perfect absorber with that gap, a film's efficiency would be 6.2%. That is as uncertain as the absorption near the edge.", "The shift exceeds the gap that it corrects, so the strength of the absorption near the edge is uncertain. Where that absorption is strong, the index is uncertain too, even at long wavelengths. In a magnet one shift for all transitions is crude, and those within an ion's own shell, which colour many such crystals, are missing. If p, d or f levels of Te form a band edge, spin–orbit coupling mixes them, which can brighten a weak or forbidden transition, though not one that parity forbids.", "The remaining notes are on the crystal's structure and ground state.", "In r²SCAN, a gap as narrow as this crystal's is often half the real one, or less.", "By the formula's charges, its Te has a partly filled s shell, so in the real crystal those ions may split into two valences, and have no moments. In our tests the lowest forms of BaBiO₃, SrBiO₃ and BiO₂ had two Bi sites and no moments."]}, "run_times": {"this_property": ["HSE06 single point with band energies (24 atoms, 8 k-points, bands at 4 k-points, spin-polarised): 93 s on 32 vCPUs (Intel Xeon).", "r²SCAN single point with independent-particle optics, 2 runs (24 atoms, 192 k-points, spin-polarised): 3.3 min (1 k-point for the optics, 34 empty bands) and 16 min (96 empty bands, k·p interpolation between the k-points) on 16 vCPUs.", "Together these used 5.9 vCPU-hours."]}}